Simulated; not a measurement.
{"material": "amorphous In₅₀Sn₅₀ oxide", "family": "amorphous oxide semiconductors", "design": {"base": "In", "second": "Sn", "second_percent": 50, "third": null, "third_percent": 0, "fourth": null, "fourth_percent": 0}, "nominal_atomic_percent": {"In": 18.18, "O": 63.64, "Sn": 18.18}, "method": "One cell of this glass, which learned potentials quenched from the melt and DFT then relaxed. One cell's values scatter about the glass's. Springs kept the hot anions from pairing. So fast a quench leaves more disorder than a real glass has, and the composition may really crystallise or unmix. VASP then calculated the cells in r²SCAN+rVV10 at one k-point, without spin. A learned potential proposes how the ions follow a strain or a field, and directions in which it slides are pinned. That can leave one cell's modulus a fifth too high. The moduli are Voigt's averages, an upper bound. Neighbours are counted within 1.32 times the cation's usual distance to its three nearest anions, and their means are over the cations. The mean bond length averages each kind of bond's median. The formation energy is from the elements' crystals and molecules, with no correction. The electrons' responses are plain r²SCAN's. The spectrum is of independent electrons on a finer mesh, with the empty bands raised by HSE06's shift. Tauc's line is fitted where α is 30,000 to 200,000 per cm, and no gap is given where it ends well below the cells' lowest transitions. The index is at 633 nm, from ε∞ in a finite field, with that spectrum's dispersion.", "check_against_measurements": {"summary": "Against measurements on dense films and bulk glasses of oxides and oxynitrides, this method's mean error, and its root-mean-square error in a change, were: density 1% low and 5% (45 cases); Young's modulus 18% low and 21% (29 cases); index 1% high and 3% (34 cases); dielectric constant κ 3% low and 37% (76 cases); Tauc gap 13% low and 23% (31 cases, and 1 with no value). Over amorphous materials of all sorts, they were 1% high and 2% for 50 bond lengths, and 1% high and 13% for 53 coordination numbers. No formation energy or thermal conductivity was compared.", "properties": {"density": {"bar": "met", "least_change_taken_as_resolved": "12%"}, "Young's modulus": {"bar": "missed, with an error in a change of 21% (23% among films), against a bar of 11% and 64% for predicting no change", "least_change_taken_as_resolved": "26%"}, "refractive index": {"bar": "missed, with an error in a change of 4.1% among films, against a bar of 3.5% and 19% for predicting no change", "least_change_taken_as_resolved": "7%"}, "dielectric constant κ": {"bar": "missed, with an error in a change of 37% (45% among films), against a bar of 15% and 90% for predicting no change", "least_change_taken_as_resolved": "57%"}, "mean bond length": {"bar": "missed, with an error in a change of 2.7% among films, against a bar of 2% and 22% for predicting no change", "least_change_taken_as_resolved": "4%"}, "mean coordination number": {"bar": "missed, with an error in a change of 13% (15% among films), against a bar of 10% and 69% for predicting no change", "least_change_taken_as_resolved": "17%"}}}, "atoms_in_the_cell": {"In": 18, "O": 63, "Sn": 18}, "density_g_per_cm3": 6.669, "youngs_modulus_gpa": 104.197, "mean_coordination": 5.722, "mean_bond_length_angstrom": 2.105, "formation_energy_ev_per_atom": -1.753, "bulk_modulus_gpa": 97.724, "shear_modulus_gpa": 39.4, "failures": [], "structure_from_the_learned_potential": {"cubic_cell_side_angstrom": 10.926, "positions_angstrom": {"In": [[2.728, 3.61, 4.329], [5.208, 1.669, 4.71], [10.033, 10.528, 2.674], [4.853, 9.798, 2.245], [7.968, 3.691, 6.543], [10.144, 2.619, 0.614], [6.839, 6.719, 7.727], [10.214, 2.723, 4.137], [10.406, 10.615, 5.747], [6.778, 0.795, 7.587], [9.885, 5.53, 9.301], [10.127, 5.549, 1.568], [4.488, 3.782, 1.38], [5.16, 6.63, 10.903], [2.68, 1.3, 7.219], [10.84, 8.359, 0.582], [2.27, 7.203, 9.094], [0.924, 0.072, 10.076]], "O": [[6.579, 2.243, 6.132], [3.978, 8.015, 8.45], [8.785, 10.758, 4.365], [3.295, 8.293, 2.782], [0.741, 6.944, 1.879], [2.681, 0.334, 9.066], [8.586, 8.067, 4.724], [9.081, 9.64, 10.098], [5.135, 4.032, 4.361], [3.736, 2.633, 10.684], [1.296, 2.815, 8.131], [8.315, 3.55, 4.44], [4.473, 2.299, 8.13], [3.753, 8.001, 5.463], [8.917, 8.785, 1.826], [6.558, 3.261, 1.907], [8.698, 4.092, 10.617], [6.323, 8.404, 6.647], [3.695, 0.051, 0.805], [10.425, 3.724, 2.326], [0.75, 6.081, 8.218], [8.011, 5.755, 6.224], [0.234, 4.381, 10.552], [9.908, 4.077, 7.633], [0.029, 0.041, 7.869], [0.565, 9.601, 4.221], [0.121, 5.839, 5.427], [5.81, 0.763, 2.987], [0.653, 10.242, 1.15], [0.91, 3.323, 5.244], [5.362, 10.613, 8.636], [6.362, 7.795, 1.343], [6.256, 6.371, 4.103], [3.155, 7.299, 0.089], [3.258, 10.798, 3.446], [3.375, 2.508, 2.692], [8.085, 2.261, 8.384], [6.564, 4.461, 8.15], [2.959, 4.624, 6.377], [6.353, 9.129, 3.657], [0.468, 1.204, 3.181], [3.349, 1.966, 5.446], [8.919, 1.203, 1.674], [9.854, 1.736, 6.086], [5.558, 4.62, 10.544], [10.184, 1.372, 9.91], [3.104, 5.004, 9.167], [2.817, 10.212, 6.35], [8.285, 5.831, 2.584], [6.472, 10.32, 0.756], [0.675, 8.777, 9.547], [10.62, 8.639, 6.587], [6.648, 7.508, 9.682], [9.518, 6.831, 10.918], [5.09, 5.896, 6.821], [6.305, 1.736, 10.539], [9.029, 7.227, 8.105], [5.662, 10.73, 5.896], [1.326, 1.896, 0.461], [4.716, 5.799, 1.913], [8.363, 10.239, 7.109], [2.466, 4.622, 1.154], [2.811, 5.686, 3.876]], "Sn": [[9.847, 9.171, 8.339], [2.745, 6.489, 1.947], [6.92, 4.539, 3.447], [2.22, 0.966, 2.078], [4.414, 4.286, 7.821], [2.498, 9.26, 4.466], [4.396, 0.885, 9.982], [2.064, 3.673, 10.348], [7.024, 3.486, 9.842], [7.508, 7.627, 3.026], [7.586, 8.757, 0.079], [9.616, 6.951, 6.049], [7.336, 9.644, 5.345], [10.194, 2.026, 8.052], [4.514, 9.272, 7.063], [6.974, 1.241, 1.506], [4.442, 6.138, 4.956], [0.95, 4.609, 6.804]]}}, "structure_relaxed_by_dft": {"cubic_cell_side_angstrom": 10.907, "positions_angstrom": {"In": [[2.701, 3.598, 4.316], [5.175, 1.651, 4.688], [10.019, 10.504, 2.671], [4.857, 9.768, 2.241], [7.952, 3.682, 6.521], [10.137, 2.611, 0.618], [6.824, 6.7, 7.708], [10.183, 2.716, 4.126], [10.404, 10.612, 5.726], [6.745, 0.813, 7.576], [9.86, 5.527, 9.282], [10.1, 5.54, 1.561], [4.482, 3.776, 1.392], [5.147, 6.628, 10.881], [2.652, 1.289, 7.211], [10.834, 8.349, 0.578], [2.271, 7.188, 9.077], [0.92, 0.072, 10.054]], "O": [[6.522, 2.274, 6.128], [3.991, 7.987, 8.442], [8.77, 10.752, 4.36], [3.29, 8.281, 2.778], [0.731, 6.933, 1.88], [2.678, 0.332, 9.056], [8.584, 8.061, 4.708], [9.077, 9.634, 10.077], [5.104, 4.031, 4.327], [3.738, 2.622, 10.675], [1.292, 2.815, 8.135], [8.29, 3.54, 4.421], [4.476, 2.279, 8.124], [3.748, 7.977, 5.461], [8.91, 8.773, 1.824], [6.556, 3.245, 1.903], [8.685, 4.089, 10.608], [6.321, 8.389, 6.632], [3.694, 0.031, 0.805], [10.413, 3.72, 2.329], [0.747, 6.078, 8.206], [8.004, 5.742, 6.202], [0.235, 4.382, 10.531], [9.886, 4.076, 7.626], [0.052, 0.059, 7.844], [0.565, 9.571, 4.2], [0.124, 5.831, 5.414], [5.814, 0.748, 2.977], [0.676, 10.232, 1.156], [0.891, 3.306, 5.246], [5.353, 10.578, 8.627], [6.354, 7.78, 1.343], [6.254, 6.365, 4.1], [3.134, 7.284, 0.09], [3.264, 10.781, 3.458], [3.367, 2.487, 2.69], [8.066, 2.258, 8.376], [6.557, 4.463, 8.148], [2.944, 4.614, 6.366], [6.336, 9.109, 3.662], [0.472, 1.198, 3.191], [3.334, 1.973, 5.455], [8.914, 1.2, 1.684], [9.809, 1.744, 6.076], [5.557, 4.621, 10.551], [10.151, 1.363, 9.896], [3.115, 4.995, 9.142], [2.804, 10.186, 6.346], [8.264, 5.818, 2.565], [6.479, 10.298, 0.74], [0.676, 8.763, 9.52], [10.615, 8.636, 6.562], [6.641, 7.501, 9.658], [9.491, 6.834, 10.895], [5.092, 5.865, 6.779], [6.294, 1.729, 10.519], [9.015, 7.228, 8.088], [5.644, 10.717, 5.883], [1.323, 1.892, 0.458], [4.703, 5.8, 1.923], [8.35, 10.234, 7.109], [2.459, 4.613, 1.151], [2.778, 5.68, 3.872]], "Sn": [[9.834, 9.164, 8.314], [2.731, 6.478, 1.948], [6.901, 4.533, 3.432], [2.213, 0.943, 2.072], [4.41, 4.261, 7.786], [2.498, 9.238, 4.463], [4.391, 0.87, 9.968], [2.068, 3.664, 10.324], [7.01, 3.485, 9.835], [7.498, 7.615, 3.022], [7.591, 8.729, 0.076], [9.603, 6.947, 6.037], [7.328, 9.636, 5.34], [10.166, 2.025, 8.041], [4.513, 9.255, 7.055], [6.97, 1.232, 1.495], [4.433, 6.123, 4.922], [0.942, 4.604, 6.797]]}}, "run_times": ["melt and quench on the learned potential PET-MAD-S 1.6 (99 atoms): 2,568 s on 16 vCPUs (Intel Xeon).", "r²SCAN+rVV10 relaxation in VASP, 6 runs (99 atoms): 443 to 824 s each on 16 vCPUs (AMD EPYC, Intel Xeon).", "r²SCAN response to a field in VASP, 4 runs (99 atoms): 1,571 to 3,548 s each on 16 vCPUs (AMD EPYC, Intel Xeon).", "r²SCAN+rVV10 force constants in VASP, 4 runs (99 atoms): 735 to 1,590 s each on 16 vCPUs (AMD EPYC, Intel Xeon).", "r²SCAN+rVV10 elastic constants in VASP, 6 runs (99 atoms): 1,130 to 2,196 s each on 16 vCPUs (AMD EPYC, Intel Xeon).", "HSE06 levels in VASP, 4 runs (99 atoms): 212 to 266 s each on 16 vCPUs (AMD EPYC, Intel Xeon).", "r²SCAN optical spectrum in VASP, 4 runs (99 atoms): 1,268 to 2,142 s each on 16 vCPUs (AMD EPYC, Intel Xeon).", "melt and quench on the learned potential PET-MAD-S 1.6 (with VASP's single points, to correct its pressure), 5 runs (99 atoms): 3,152 to 8,087 s each on 16 vCPUs (AMD EPYC)."]}